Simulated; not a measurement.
{"formula": "K2Tl3GaI6", "space_group": "C2/m", "property": "electric field gradients and quadrupole couplings", "method": {"name": "r²SCAN+rVV10", "program": "dft", "known_error": "In our tests on 74 crystals, 83 quadrupole couplings of various elements lay typically 10% from the measured ones, and within 25% four times in five, though small ones can be far off."}, "notes": ["The gradients are for atoms at rest. Vzz is the tensor's principal value of largest size. A coupling is the size of eQVzz/h, for the isotope's tabulated quadrupole moment Q (Stone, IAEA, INDC(NDS)-0833, 2021). A site's number counts its element's sites in the structure's order.", "Spin–orbit coupling is left out, which can move the gradients at and beside Tl and I. In our tests it moved some heavy elements' by next to nothing, and Bi's in Bi₂Se₃ by over half.", "We haven't compared a gradient at Tl1 and Tl2 with measurement, so the known error doesn't cover it.", "The remaining notes are on the crystal's structure and ground state.", "Without spin–orbit coupling, the gap in r²SCAN+rVV10 of a halide of Tl or Pb is typically about 10% too narrow.", "With spin–orbit coupling a gap in r²SCAN+rVV10 is usually too narrow, so it needn't be nearer the real one than the gap without."], "caution": "Some of these results are doubtful; see the notes after them.", "values": {"sites": {"K": {"Vzz_1e21_V_per_m2": 0.16, "asymmetry": 0.88, "isotope": "39K", "quadrupole_coupling_size_MHz": 0.234, "highest_NQR_line_MHz": 0.131}, "Tl1": {"Vzz_1e21_V_per_m2": 1.61, "asymmetry": 0.84}, "Tl2": {"Vzz_1e21_V_per_m2": 1.28, "asymmetry": 0.71}, "Ga": {"Vzz_1e21_V_per_m2": -0.69, "asymmetry": 0.4, "isotope": "69Ga", "quadrupole_coupling_size_MHz": 2.86, "highest_NQR_line_MHz": 1.47}, "I1": {"Vzz_1e21_V_per_m2": 6.65, "asymmetry": 0.16, "Vzz_axis": "along its bonds to Ga and Tl", "isotope": "127I", "quadrupole_coupling_size_MHz": 111, "highest_NQR_line_MHz": 33.0}, "I2": {"Vzz_1e21_V_per_m2": -0.7, "asymmetry": 0.15, "Vzz_axis": "along b", "isotope": "127I", "quadrupole_coupling_size_MHz": 11.6, "highest_NQR_line_MHz": 3.47}, "I3": {"Vzz_1e21_V_per_m2": -6.51, "asymmetry": 0.01, "Vzz_axis": "along its bonds to K and Tl", "isotope": "127I", "quadrupole_coupling_size_MHz": 108, "highest_NQR_line_MHz": 32.5}}}, "structure": {"cell": {"a": 21.312, "b": 4.865, "c": 9.802, "beta": 103.68}, "sites": [["K", "4i", 0.3357, 0, 0.1665], ["Tl", "2a", 0, 0, 0], ["Tl", "4i", 0.3305, 0, 0.6613], ["Ga", "2c", 0, 0, 0.5], ["I", "4i", 0.1596, 0, 0.5832], ["I", "4i", 0.1677, 0, 0.0851], ["I", "4i", 0.4977, 0, 0.7362]], "relaxed_in": "r²SCAN+rVV10", "starting_structure": "a calculated one from the Alexandria database"}, "ground_state": {"method": "r²SCAN+rVV10", "program": "dft", "energy_above_hull_meV_per_atom": 50, "magnetic_order": "none"}, "notes_on_the_results": {"notes": ["By Löwdin's projections, I1's p orbital along the axis of Vzz holds 1.74 electrons, and the two across it 1.82 each on average; I2's p orbital along the axis of Vzz holds 1.83 electrons, and the two across it 1.83 each on average; I3's p orbital along the axis of Vzz holds 1.82 electrons, and the two across it 1.74 each on average. These counts move charge from anions to cations, so they compare only between sites with like neighbours, and to about 0.03 electron. In our tests an imbalance of under 0.2 electron followed the gradient poorly.", "Where the asymmetry is near 1, Vzz's sign and axis say little."]}, "run_times": {"this_property": ["r²SCAN+rVV10 single point with electric field gradients (12 atoms, 96 k-points): 15 s on 16 vCPUs (Intel Xeon).", "r²SCAN+rVV10 single point (12 atoms, 96 k-points): 23 s on 16 vCPUs (Intel Xeon).", "Together these used 10 vCPU-minutes."]}}